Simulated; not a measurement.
{"material": "Ir on CdTe(001)", "family": "semiconductors under one contact", "design": {"semiconductor": "CdTe", "face": "(001)", "contact": "Ir"}, "name": "Ir on CdTe(001)", "semiconductor": "CdTe", "semiconductor_face": "(001)", "contact": "Ir", "contact_structure": "fcc", "contact_space_group": "Fm-3m", "spin": "none, so any magnetic order is left out", "terminating_element": null, "segregated_element": null, "method": "Periodic cells of alternating semiconductor and contact, each with two interfaces and its own orientation of the contact, which takes the strain. The learned potential PET-MAD chose each cell's endings and arrangement. Our DFT code then relaxed all but the semiconductor's middle in r²SCAN (PAW, 480 eV). A barrier joins r²SCAN's Fermi level to the bulk's HSE06 band edges through the electrostatic potential in that middle, with spin–orbit coupling in the valence edge. It and the interface energy are means of the cell's two interfaces. The interface energy is against the bulk semiconductor and the strained contact, whose strain energy is the learned potential's, at the chemical potentials given, which are in the middle of any range that is left free, and against the pure element for any added atoms. That with no reservoir has each cell at the potentials that favour it least, of those that the two crystals allow. A relaxation has settled once its forces are under 0.12 eV/Å and the next step promises under 0.03 eV, or once they are under 0.35 eV/Å and two steps have gained under 0.03 eV.", "check_against_measurements": {"summary": "The calculated electron barriers were compared with 84 published values, for cleanly laid metals and a few silicides on 16 semiconductors, and their difference between two semiconductors under one contact was 0.42 eV off (root mean square), or 0.38 eV without two partly finished cases. Diamond, SiC, GaN and ZnO were then set aside, as their barriers had been 0.6 to 1.2 eV off in separate checks of changing the contact, and on the other eleven it was 0.30 eV off, against 0.58 eV for predicting none, with barriers that were 0.16 eV too low on average, and nearly 0.4 eV on ZnS, ZnTe and CdTe. The difference between two contacts on one III–V crystal was worse than predicting none, and so was that between two nitrides or other such compounds on Si or Ge. On Ge, counting a later comparison, six of the seven contacts that were calculated under 0.35 eV measure 0.49 to 0.60. The ordered alloys, InAs, GaSb, AlSb, AlP, BP, BAs, BeTe, CdSe, the polar faces of CdS, compound contacts on any of these but Si and Ge, hole barriers, interface energies and the effect of changing the face are unchecked.", "properties": {"electron barrier": {"bar": "missed, with an error in a change of 0.42 eV, against a bar of 0.40 and 1.50 for predicting no change, once two partly finished cases are counted", "least_change_taken_as_resolved": "0.45 eV"}}, "failed": {"a barrier's change between two contacts on one III–V crystal": "an error in a change of 0.22 eV, against a bar of 0.40 and 0.17 for predicting no change", "a barrier's change between two nitrides or other such compounds on Si or Ge": "an error in a change of 0.36 eV, against a bar of 0.40 and 0.26 for predicting no change"}}, "notes": ["with one cell, the barrier is that of the arrangement found, and another search could give a different one", "every interface is clean and at 0 K; the search lets the outer 3 to 4 Å of each crystal mix, which for a reactive metal can take up most or all of the contact, as that may be only 11 Å thick", "the search is short and can miss the lowest arrangement, and the barriers have no image lowering or band bending", "the k-mesh is shifted to leave out the zone's centre, so states at a band's very edge aren't sampled; a negative barrier means that the Fermi level lies in the band, and its size is rough", "VASP supplied the band edges' small steps from the k-mesh to the true extrema, and the spin–orbit shift"], "caution": "Some of these results are doubtful; see the notes after them.", "electron_barrier_eV": 0.58, "hole_barrier_eV": 0.66, "hse06_band_gap_eV": 1.24, "interface_energy_J_per_m2": 1.48, "interface_energy_with_no_reservoir_J_per_m2": 1.69, "values_are": "means over the cells", "cells_without_a_result": 0, "barrier_standard_error_eV": 0.26, "barrier_standard_error_is": "from the difference between a cell's two interfaces", "chemical_potentials_against_the_elements_eV": {"Cd": -0.57, "Te": -0.57, "Ir": 0.0}, "cells": [{"contact_face": "(311)", "contact_strains_percent": [2.9, -2.5], "area_angstrom2": 86.1, "formula": "Cd28Ir77Te32", "electron_barrier_eV": 0.58, "hole_barrier_eV": 0.66, "interface_energy_J_per_m2": 1.48, "rough_electron_barriers_at_the_semiconductors_upper_and_lower_faces_from_the_field_in_its_middle_eV": [0.32, 0.84], "k_mesh": [4, 4, 1], "largest_force_eV_per_angstrom": 0.107, "relaxation_settled": true, "thickest_mixed_layer_angstrom": 0.0, "contact_atoms": 77, "contact_atoms_over_3.6_angstrom_from_the_semiconductors": 49, "structure_from_the_learned_potential": {"lattice_angstrom": [[-9.278, 0.0, 0.0], [-4.639, -9.278, 0.0], [2.058, 0.249, 36.624]], "species": ["Ir", "Ir", "Ir", "Ir", "Ir", "Ir", "Ir", "Ir", "Ir", "Ir", "Ir", "Ir", "Ir", "Ir", "Ir", "Ir", "Ir", "Ir", "Ir", "Ir", "Ir", "Te", "Te", "Cd", "Te", "Te", "Cd", "Cd", "Cd", "Te", "Te", "Te", "Te", "Cd", "Cd", "Cd", "Cd", "Te", "Te", "Te", "Te", "Cd", "Cd", "Cd", "Cd", "Te", "Te", "Te", "Te", "Cd", "Cd", "Cd", "Cd", "Te", "Te", "Te", "Te", "Cd", "Cd", "Cd", "Cd", "Te", "Te", "Te", "Te", "Cd", "Cd", "Cd", "Cd", "Te", "Te", "Te", "Te", "Cd", "Cd", "Cd", "Cd", "Te", "Te", "Te", "Te", "Ir", "Ir", "Ir", "Ir", "Ir", "Ir", "Ir", "Ir", "Ir", "Ir", "Ir", "Ir", "Ir", "Ir", "Ir", "Ir", "Ir", "Ir", "Ir", "Ir", "Ir", "Ir", "Ir", "Ir", "Ir", "Ir", "Ir", "Ir", "Ir", "Ir", "Ir", "Ir", "Ir", "Ir", "Ir", "Ir", "Ir", "Ir", "Ir", "Ir", "Ir", "Ir", "Ir", "Ir", "Ir", "Ir", "Ir", "Ir", "Ir", "Ir", "Ir", "Ir", "Ir", "Ir", "Ir", "Ir"], "cartesian_positions_angstrom": [[-9.698, -5.891, -14.911], [-9.711, -3.231, -14.896], [-9.694, -8.547, -14.897], [-5.078, -4.568, -14.872], [-0.434, -0.575, -14.876], [-5.07, -1.908, -14.873], [-5.044, -7.22, -14.858], [-7.163, -8.523, -13.809], [-11.743, -7.222, -13.769], [-7.158, -3.251, -13.733], [-2.501, -4.555, -13.721], [-7.154, -0.585, -13.722], [-2.537, -1.89, -13.711], [-7.069, -5.897, -13.641], [-9.227, -4.572, -12.67], [-9.225, -7.223, -12.653], [-9.256, -1.905, -12.64], [-4.529, -5.873, -12.6], [-4.59, -3.254, -12.605], [-4.592, -0.558, -12.58], [-4.549, -8.55, -12.556], [-6.596, -1.925, -11.429], [-1.826, -3.329, -11.36], [-2.196, -0.082, -11.26], [-11.976, -7.184, -11.174], [-7.69, -5.868, -11.034], [-4.752, -4.631, -10.07], [-9.19, -9.268, -9.767], [-9.228, 0.031, -9.658], [-4.574, -2.416, -8.184], [-9.184, -2.395, -8.29], [-9.366, -6.931, -8.233], [-4.734, -6.826, -8.124], [-6.944, -2.319, -6.573], [-2.164, -2.316, -6.594], [-7.118, -6.968, -6.543], [-11.638, -6.955, -6.546], [-6.959, 0.0, -4.92], [-2.32, 0.0, -4.92], [-6.959, -4.639, -4.92], [-11.598, -4.639, -4.92], [-4.639, -4.639, -3.28], [-9.278, -4.639, -3.28], [0.0, 0.0, -3.28], [-4.639, 0.0, -3.28], [-4.639, -2.32, -1.64], [-9.278, -2.32, -1.64], [-4.639, -6.959, -1.64], [-9.278, -6.959, -1.64], [-11.598, -6.959, 0.0], [-6.959, -6.959, 0.0], [-6.959, -2.32, 0.0], [-2.32, -2.32, 0.0], [-11.598, -4.639, 1.64], [-6.959, -4.639, 1.64], [-6.959, 0.0, 1.64], [-2.32, 0.0, 1.64], [-9.278, -9.278, 3.28], [-4.639, -9.278, 3.28], [-4.639, -4.639, 3.28], [-9.278, -4.639, 3.28], [-9.278, -6.959, 4.92], [-4.639, -6.959, 4.92], [-4.639, -2.32, 4.92], [-9.278, -2.32, 4.92], [-2.317, -2.344, 6.555], [-6.956, -2.302, 6.556], [-11.576, -6.961, 6.528], [-6.977, -6.963, 6.561], [-11.614, -9.254, 8.194], [-2.333, -4.668, 8.195], [-6.962, -4.634, 8.235], [-2.326, -0.014, 8.236], [-4.698, -8.756, 9.946], [-4.699, -5.174, 9.946], [-4.609, -0.262, 9.965], [-9.242, -4.391, 9.965], [-11.179, -6.968, 11.093], [-7.368, -1.807, 11.309], [-2.727, -2.848, 11.309], [-7.326, -6.969, 11.322], [-4.681, -6.967, 12.323], [-9.364, -8.32, 12.467], [-9.362, -5.614, 12.466], [-4.738, -1.643, 12.488], [-9.381, -3.013, 12.485], [-4.616, -4.312, 12.522], [-9.256, -0.344, 12.523], [-6.74, -8.314, 13.558], [-6.737, -5.621, 13.557], [-6.738, -3.019, 13.6], [-2.097, -1.636, 13.604], [-11.423, -4.32, 13.644], [-6.781, -0.337, 13.648], [-11.458, -6.967, 13.663], [-4.239, -8.284, 14.749], [-4.24, -5.65, 14.748], [-4.2, -0.332, 14.749], [-8.841, -4.325, 14.748], [-8.864, -6.967, 14.76], [-4.222, -2.981, 14.789], [-8.862, -1.675, 14.786], [-10.984, -5.642, 15.946], [-6.342, -4.317, 15.934], [-1.709, -2.991, 15.944], [-10.983, -8.292, 15.946], [-6.363, -6.966, 15.916], [-6.348, -1.669, 15.951], [-1.701, -0.338, 15.943], [-3.831, -6.965, 17.077], [-8.467, -5.639, 17.063], [-3.83, -4.323, 17.083], [-8.47, -0.331, 17.074], [-8.468, -8.298, 17.059], [-8.462, -2.993, 17.09], [-3.82, -1.666, 17.091], [-5.934, -8.286, 18.241], [-10.574, -6.967, 18.247], [-5.936, -5.648, 18.237], [-1.29, -1.668, 18.261], [-5.927, -0.347, 18.255], [-10.566, -4.309, 18.256], [-5.931, -2.989, 18.261], [-3.397, -0.343, 19.408], [-12.665, -8.29, 19.431], [-8.034, -6.968, 19.415], [-3.398, -2.993, 19.415], [-8.04, -1.655, 19.394], [-3.385, -5.64, 19.443], [-8.027, -4.314, 19.428], [-5.515, -1.665, 20.558], [-0.88, -0.337, 20.557], [-10.149, -8.294, 20.558], [-5.515, -4.326, 20.57], [-10.157, -2.988, 20.559], [-5.509, -6.951, 20.545], [-10.154, -5.638, 20.568]]}, "structure_relaxed_in_r2scan": {"lattice_angstrom": [[-9.278, 0.0, 0.0], [-4.639, -9.278, 0.0], [2.053, 0.253, 36.632]], "species": ["Ir", "Ir", "Ir", "Ir", "Ir", "Ir", "Ir", "Ir", "Ir", "Ir", "Ir", "Ir", "Ir", "Ir", "Ir", "Ir", "Ir", "Ir", "Ir", "Ir", "Ir", "Te", "Te", "Cd", "Te", "Te", "Cd", "Cd", "Cd", "Te", "Te", "Te", "Te", "Cd", "Cd", "Cd", "Cd", "Te", "Te", "Te", "Te", "Cd", "Cd", "Cd", "Cd", "Te", "Te", "Te", "Te", "Cd", "Cd", "Cd", "Cd", "Te", "Te", "Te", "Te", "Cd", "Cd", "Cd", "Cd", "Te", "Te", "Te", "Te", "Cd", "Cd", "Cd", "Cd", "Te", "Te", "Te", "Te", "Cd", "Cd", "Cd", "Cd", "Te", "Te", "Te", "Te", "Ir", "Ir", "Ir", "Ir", "Ir", "Ir", "Ir", "Ir", "Ir", "Ir", "Ir", "Ir", "Ir", "Ir", "Ir", "Ir", "Ir", "Ir", "Ir", "Ir", "Ir", "Ir", "Ir", "Ir", "Ir", "Ir", "Ir", "Ir", "Ir", "Ir", "Ir", "Ir", "Ir", "Ir", "Ir", "Ir", "Ir", "Ir", "Ir", "Ir", "Ir", "Ir", "Ir", "Ir", "Ir", "Ir", "Ir", "Ir", "Ir", "Ir", "Ir", "Ir", "Ir", "Ir", "Ir", "Ir"], "cartesian_positions_angstrom": [[-9.69, -5.897, -14.917], [-9.679, -3.231, -14.901], [-9.67, -8.544, -14.889], [-5.052, -4.568, -14.874], [-0.404, -0.577, -14.877], [-5.023, -1.913, -14.865], [-5.028, -7.217, -14.873], [-7.153, -8.525, -13.807], [-11.753, -7.224, -13.786], [-7.136, -3.252, -13.771], [-2.504, -4.566, -13.772], [-7.149, -0.588, -13.77], [-2.503, -1.896, -13.751], [-7.08, -5.9, -13.682], [-9.226, -4.575, -12.672], [-9.228, -7.226, -12.654], [-9.235, -1.906, -12.639], [-4.528, -5.891, -12.613], [-4.556, -3.259, -12.597], [-4.585, -0.565, -12.575], [-4.555, -8.539, -12.577], [-6.597, -1.937, -11.464], [-1.874, -3.32, -11.401], [-2.183, -0.136, -11.266], [-11.955, -7.2, -11.19], [-7.649, -5.877, -11.074], [-4.738, -4.646, -10.059], [-9.203, -9.288, -9.745], [-9.186, 0.066, -9.661], [-4.604, -2.427, -8.165], [-9.198, -2.387, -8.309], [-9.382, -6.913, -8.249], [-4.739, -6.826, -8.101], [-6.988, -2.314, -6.572], [-2.17, -2.31, -6.6], [-7.15, -6.971, -6.545], [-11.626, -6.96, -6.542], [-6.959, 0.0, -4.92], [-2.32, 0.0, -4.92], [-6.959, -4.639, -4.92], [-11.598, -4.639, -4.92], [-4.639, -4.639, -3.28], [-9.278, -4.639, -3.28], [0.0, 0.0, -3.28], [-4.639, 0.0, -3.28], [-4.639, -2.32, -1.64], [-9.278, -2.32, -1.64], [-4.639, -6.959, -1.64], [-9.278, -6.959, -1.64], [-11.598, -6.959, 0.0], [-6.959, -6.959, 0.0], [-6.959, -2.32, 0.0], [-2.32, -2.32, 0.0], [-11.598, -4.639, 1.64], [-6.959, -4.639, 1.64], [-6.959, 0.0, 1.64], [-2.32, 0.0, 1.64], [-9.278, -9.278, 3.28], [-4.639, -9.278, 3.28], [-4.639, -4.639, 3.28], [-9.278, -4.639, 3.28], [-9.278, -6.959, 4.92], [-4.639, -6.959, 4.92], [-4.639, -2.32, 4.92], [-9.278, -2.32, 4.92], [-2.321, -2.347, 6.546], [-6.959, -2.3, 6.547], [-11.579, -6.959, 6.527], [-6.98, -6.964, 6.557], [-11.609, -9.258, 8.185], [-2.333, -4.665, 8.188], [-6.964, -4.63, 8.226], [-2.325, -0.019, 8.229], [-4.702, -8.738, 9.938], [-4.707, -5.194, 9.939], [-4.608, -0.248, 9.966], [-9.242, -4.401, 9.966], [-11.177, -6.96, 11.098], [-7.355, -1.789, 11.336], [-2.713, -2.873, 11.345], [-7.313, -6.97, 11.364], [-4.654, -6.962, 12.342], [-9.363, -8.302, 12.482], [-9.357, -5.627, 12.482], [-4.736, -1.639, 12.484], [-9.375, -3.009, 12.48], [-4.633, -4.302, 12.511], [-9.27, -0.344, 12.514], [-6.723, -8.307, 13.6], [-6.727, -5.617, 13.595], [-6.752, -3.021, 13.629], [-2.109, -1.632, 13.636], [-11.417, -4.32, 13.677], [-6.775, -0.328, 13.675], [-11.458, -6.966, 13.679], [-4.231, -8.285, 14.758], [-4.234, -5.65, 14.752], [-4.22, -0.337, 14.757], [-8.853, -4.326, 14.753], [-8.862, -6.972, 14.772], [-4.229, -2.987, 14.775], [-8.879, -1.673, 14.768], [-10.971, -5.64, 15.954], [-6.34, -4.317, 15.94], [-1.692, -2.986, 15.957], [-10.972, -8.291, 15.951], [-6.34, -6.963, 15.932], [-6.331, -1.667, 15.958], [-1.707, -0.33, 15.948], [-3.819, -6.962, 17.097], [-8.451, -5.64, 17.082], [-3.812, -4.318, 17.087], [-8.452, -0.335, 17.079], [-8.456, -8.296, 17.079], [-8.439, -2.988, 17.09], [-3.799, -1.667, 17.099], [-5.926, -8.284, 18.247], [-10.567, -6.967, 18.253], [-5.926, -5.647, 18.25], [-1.279, -1.669, 18.262], [-5.926, -0.346, 18.256], [-10.566, -4.309, 18.258], [-5.924, -2.988, 18.26], [-3.401, -0.343, 19.416], [-12.676, -8.29, 19.424], [-8.033, -6.968, 19.412], [-3.407, -2.988, 19.416], [-8.051, -1.656, 19.398], [-3.392, -5.634, 19.433], [-8.037, -4.312, 19.42], [-5.513, -1.667, 20.547], [-0.871, -0.336, 20.562], [-10.15, -8.295, 20.557], [-5.506, -4.321, 20.574], [-10.154, -2.986, 20.546], [-5.518, -6.955, 20.548], [-10.154, -5.639, 20.564]]}}], "notes_on_the_results": {"notes": ["in cell 1 the two interfaces together are rich in the semiconductor's anions, as the search could choose among a face's endings and add atoms; a real contact with fewer to draw on could have another barrier", "the search could add or remove atoms at the chemical potentials given, as if from a reservoir, and the interface energy includes what that gained; had the two crystals been their only source, with pure elements left over, the same cells would give 1.69 J/m², or less if those elements reacted in turn", "the calculated gap is 0.2 to 0.4 eV narrower than the measured one"]}, "run_times": ["structure search with the learned potential PET-MAD, 4 runs (137 to 184 atoms): 1,002 to 1,388 s each on 16 vCPUs (AMD EPYC, Intel Xeon).", "r²SCAN relaxation in our DFT code (137 atoms): 410 s on 16 vCPUs (AMD EPYC).", "r²SCAN single point in our DFT code (137 atoms): 750 s on 60 vCPUs (Intel Xeon)."]}